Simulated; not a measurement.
{"pair": "B–Ar", "atomic_numbers": [5, 18], "series": ["Short-range repulsion between B and another atom", "Short-range repulsion between Ar and another atom"], "about": "The energy of two neutral atoms as they're pushed together, over that of the separate atoms in the same method. It sets how an ion scatters and slows in plasma etching, sputtering and implantation. Each value is that of the lowest electronic state found with the nuclei at rest. A real collision can be too fast to stay in that state, and can eject electrons, and in a solid the neighbours change the last few eV.", "method": "All-electron calculations in PySCF, spin-unrestricted, with scalar relativity (spin-free X2C), Gaussian nuclei, density fitting and no spin–orbit coupling. The basis is Dyall's uncontracted all-electron triple-zeta one, to which we added even-tempered diffuse functions, and d and f functions in its gaps. It has no counterpoise correction. Of the functionals, r²SCAN is the main one, and only ωB97M-V has a term for dispersion.", "search": "At each distance r²SCAN searched the spins and the numbers of filled σ, π, δ and φ orbitals, in the like double-zeta basis, with real orbitals and the symmetry C2v. It moved one electron at a time, tried the neighbouring distances' configurations and orbitals, and tried opposite spins on the two atoms. The other methods ranked up to twelve of its configurations within 2 eV of its lowest, in that basis. Its own lowest few and each of theirs were then run in the triple-zeta basis, where each method gives its lowest. They all start from r²SCAN's orbitals, so they can miss a state that it puts higher or lacks, as where Hartree–Fock would part the two spins further, or slide into another of the same symmetry. No solution's stability was tested, so one may be a saddle point, and too high. For each free atom, up to eight within 2 eV were run in every method. A d-block atom was also run from every high-spin filling of its s and d orbitals, and of their hybrids. Under about 100 eV, Hartree–Fock then made a like search of its own for the pair, and gives the lower of its two results. MP2 and CCSD(T) weren't run on that search's states.", "correlated_methods": "CCSD(T) is unrestricted MP2 in the triple-zeta basis, plus the difference between CCSD(T) and MP2 in the double-zeta one, without its highest empty orbitals. For the pair it's the lowest over the configurations that are lowest in r²SCAN, ωB97M-V or MP2. A run with an amplitude over 0.6 has broken down, and isn't counted, for the pair or for an atom. CCSD(T) also needs the same Hartree–Fock determinant in both bases. So under 100 eV it isn't given where a jump in the difference between their MP2 correlation energies suggests otherwise, as at about 0.2% of points. MP2 and CCSD(T) correlate all 23 electrons.", "formulas": "ZBL, Kr–C and Molière aren't calculations of this pair. They're the general screened Coulomb formulas that simulators of sputtering and implantation use, with the last two on Firsov's screening length, as in SDTrimSP's manual (Mutzke et al., report IPP 2019-02).", "numerical_checks": "A sample of 89 pairs was searched again, about twice as widely. Atoms with open d shells are the hardest to search, and there is one such atom in 39 of those pairs, and two in 14. Of the sample's 1845 distances, the second search was over 0.05 eV lower at 5 (at worst by 0.08 eV, for Mg–La at 2.2 Å, or 4% of its energy of 2.11 eV), and the first at 4 (at worst by 0.12 eV, for Br–Zr at 2 Å, or 7.1% of its energy of -1.67 eV). At 24 test geometries of 12 pairs, a much finer grid, exact integrals on the same density, and dropping fewer nearly dependent functions each moved r²SCAN's repulsion by at most 0.004 eV, and at most 0.7%.", "lab_check": "This sort of pair hasn't been checked against measurements, which we have only for pairs of noble gases. Pairs of noble gases missed our check against 26 curves of 14 pairs, which were fitted to the scattering of fast beams between 1954 and 1974, and mostly come from one review (Leonas, Sov. Phys. Usp. 15, 266 (1973)). At the middles of those curves, from 0.4 to 78 eV, r²SCAN's closest approach is off by a mean 5.4% (the mark was 5%, the signed mean is +3.7% and the worst 13%), CCSD(T)'s by 5.4% and the ZBL formula's by 9.7%. In its changes between pairs, of a mean 0.61 Å, r²SCAN is off by 21% (the mark was a third), with the right sign in 219 of the 222 over 0.1 Å.", "free_atoms_in_r²SCAN": {"B": {"spin": 1, "highest_filled_level_eV": -4.58}, "Ar": {"spin": 0, "highest_filled_level_eV": -10.71}}, "energies_eV": [{"distance_Å": 0.07, "r²SCAN": 11571.9, "LDA": 11567.3, "PBE0": 11572.3, "ωB97M-V": 11575.1, "Hartree–Fock": 11578.6, "MP2": 11574.2, "CCSD(T)": 11575.0, "ZBL": 11220.6, "Kr–C": 11654.7, "Molière": 11088.0}, {"distance_Å": 0.1, "r²SCAN": 6863.1, "LDA": 6857.5, "PBE0": 6862.8, "ωB97M-V": 6864.9, "Hartree–Fock": 6869.5, "MP2": 6864.0, "CCSD(T)": 6864.8, "ZBL": 6600.5, "Kr–C": 6889.4, "Molière": 6572.7}, {"distance_Å": 0.125, "r²SCAN": 4837.5, "LDA": 4831.5, "PBE0": 4836.9, "ωB97M-V": 4838.8, "Hartree–Fock": 4843.5, "MP2": 4838.1, "CCSD(T)": 4838.9, "ZBL": 4618.1, "Kr–C": 4838.7, "Molière": 4625.7}, {"distance_Å": 0.15, "r²SCAN": 3593.2, "LDA": 3586.9, "PBE0": 3592.7, "ωB97M-V": 3594.4, "Hartree–Fock": 3599.4, "MP2": 3594.1, "CCSD(T)": 3595.0, "ZBL": 3390.3, "Kr–C": 3569.2, "Molière": 3417.0}, {"distance_Å": 0.2, "r²SCAN": 2189.3, "LDA": 2183.1, "PBE0": 2189.2, "ωB97M-V": 2190.8, "Hartree–Fock": 2196.1, "MP2": 2191.3, "CCSD(T)": 2192.1, "ZBL": 2005.1, "Kr–C": 2139.1, "Molière": 2054.2}, {"distance_Å": 0.25, "r²SCAN": 1428.1, "LDA": 1422.4, "PBE0": 1428.0, "ωB97M-V": 1429.5, "Hartree–Fock": 1433.8, "MP2": 1429.8, "CCSD(T)": 1430.5, "ZBL": 1284.9, "Kr–C": 1394.8, "Molière": 1348.2}, {"distance_Å": 0.3, "r²SCAN": 964.8, "LDA": 959.7, "PBE0": 964.7, "ωB97M-V": 965.7, "Hartree–Fock": 969.4, "MP2": 965.9, "CCSD(T)": 966.5, "ZBL": 868.3, "Kr–C": 960.8, "Molière": 940.0}, {"distance_Å": 0.35, "r²SCAN": 671.6, "LDA": 667.1, "PBE0": 671.6, "ωB97M-V": 672.5, "Hartree–Fock": 675.7, "MP2": 672.4, "CCSD(T)": 673.0, "ZBL": 609.9, "Kr–C": 687.9, "Molière": 685.1}, {"distance_Å": 0.4, "r²SCAN": 482.4, "LDA": 478.3, "PBE0": 482.4, "ωB97M-V": 483.2, "Hartree–Fock": 486.2, "MP2": 483.1, "CCSD(T)": 483.6, "ZBL": 441.5, "Kr–C": 506.9, "Molière": 516.3}, {"distance_Å": 0.45, "r²SCAN": 357.8, "LDA": 353.9, "PBE0": 357.8, "ωB97M-V": 358.5, "Hartree–Fock": 361.3, "MP2": 358.5, "CCSD(T)": 359.0, "ZBL": 327.4, "Kr–C": 381.9, "Molière": 399.1}, {"distance_Å": 0.5, "r²SCAN": 273.9, "LDA": 270.3, "PBE0": 274.0, "ωB97M-V": 274.6, "Hartree–Fock": 277.0, "MP2": 274.7, "CCSD(T)": 275.1, "ZBL": 247.7, "Kr–C": 293.0, "Molière": 314.8}, {"distance_Å": 0.6, "r²SCAN": 172.8, "LDA": 170.2, "PBE0": 172.9, "ωB97M-V": 173.7, "Hartree–Fock": 175.6, "MP2": 173.7, "CCSD(T)": 174.0, "ZBL": 148.9, "Kr–C": 180.0, "Molière": 204.6}, {"distance_Å": 0.7, "r²SCAN": 114.2, "LDA": 112.2, "PBE0": 114.3, "ωB97M-V": 114.8, "Hartree–Fock": 116.6, "MP2": 114.9, "CCSD(T)": 115.2, "ZBL": 94.06, "Kr–C": 115.6, "Molière": 138.5}, {"distance_Å": 0.8, "r²SCAN": 73.54, "LDA": 71.32, "PBE0": 73.33, "ωB97M-V": 73.61, "Hartree–Fock": 75.78, "MP2": 73.7, "CCSD(T)": 74.0, "ZBL": 61.72, "Kr–C": 76.97, "Molière": 96.31}, {"distance_Å": 0.9, "r²SCAN": 46.23, "LDA": 44.35, "PBE0": 46.07, "ωB97M-V": 46.3, "Hartree–Fock": 48.25, "MP2": 46.39, "CCSD(T)": 46.68, "ZBL": 41.7, "Kr–C": 52.7, "Molière": 68.28}, {"distance_Å": 1.0, "r²SCAN": 28.95, "LDA": 27.38, "PBE0": 28.84, "ωB97M-V": 29.04, "Hartree–Fock": 30.77, "MP2": 29.13, "CCSD(T)": 29.4, "ZBL": 28.84, "Kr–C": 36.93, "Molière": 49.1}, {"distance_Å": 1.1, "r²SCAN": 18.29, "LDA": 16.97, "PBE0": 18.21, "ωB97M-V": 18.39, "Hartree–Fock": 19.91, "MP2": 18.48, "CCSD(T)": 18.71, "ZBL": 20.33, "Kr–C": 26.37, "Molière": 35.69}, {"distance_Å": 1.2, "r²SCAN": 11.76, "LDA": 10.64, "PBE0": 11.71, "ωB97M-V": 11.88, "Hartree–Fock": 13.2, "MP2": 11.96, "CCSD(T)": 12.15, "ZBL": 14.56, "Kr–C": 19.13, "Molière": 26.18}, {"distance_Å": 1.3, "r²SCAN": 7.742, "LDA": 6.786, "PBE0": 7.714, "ωB97M-V": 7.89, "Hartree–Fock": 9.037, "MP2": 7.966, "CCSD(T)": 8.107, "ZBL": 10.58, "Kr–C": 14.06, "Molière": 19.34}, {"distance_Å": 1.4, "r²SCAN": 5.248, "LDA": 4.425, "PBE0": 5.24, "ωB97M-V": 5.422, "Hartree–Fock": 6.416, "MP2": 5.489, "CCSD(T)": 5.594, "ZBL": 7.78, "Kr–C": 10.44, "Molière": 14.37}, {"distance_Å": 1.5, "r²SCAN": 3.666, "LDA": 2.946, "PBE0": 3.673, "ωB97M-V": 3.86, "Hartree–Fock": 4.76, "MP2": 3.923, "CCSD(T)": 3.999, "ZBL": 5.786, "Kr–C": 7.826, "Molière": 10.74}, {"distance_Å": 1.6, "r²SCAN": 2.631, "LDA": 1.99, "PBE0": 2.646, "ωB97M-V": 2.835, "Hartree–Fock": 3.647, "MP2": 2.899, "CCSD(T)": 2.954, "ZBL": 4.348, "Kr–C": 5.909, "Molière": 8.058}, {"distance_Å": 1.8, "r²SCAN": 1.427, "LDA": 0.902, "PBE0": 1.443, "ωB97M-V": 1.615, "Hartree–Fock": 2.282, "MP2": 1.689, "CCSD(T)": 1.719, "ZBL": 2.525, "Kr–C": 3.429, "Molière": 4.589}, {"distance_Å": 2.0, "r²SCAN": 0.786, "LDA": 0.354, "PBE0": 0.797, "ωB97M-V": 0.931, "Hartree–Fock": 1.455, "MP2": 1.005, "CCSD(T)": 1.021, "ZBL": 1.517, "Kr–C": 2.026, "Molière": 2.647}, {"distance_Å": 2.2, "r²SCAN": 0.42, "LDA": 0.074, "PBE0": 0.426, "ωB97M-V": 0.518, "Hartree–Fock": 0.907, "MP2": 0.577, "CCSD(T)": 0.586, "ZBL": 0.938, "Kr–C": 1.213, "Molière": 1.542}, {"distance_Å": 2.4, "r²SCAN": 0.211, "LDA": -0.056, "PBE0": 0.216, "ωB97M-V": 0.27, "Hartree–Fock": 0.547, "MP2": 0.311, "CCSD(T)": 0.318, "ZBL": 0.596, "Kr–C": 0.734, "Molière": 0.906}, {"distance_Å": 2.6, "r²SCAN": 0.095, "LDA": -0.104, "PBE0": 0.101, "ωB97M-V": 0.127, "Hartree–Fock": 0.32, "MP2": 0.152, "CCSD(T)": 0.158, "ZBL": 0.387, "Kr–C": 0.448, "Molière": 0.536}, {"distance_Å": 2.8, "r²SCAN": 0.034, "LDA": -0.11, "PBE0": 0.041, "ωB97M-V": 0.049, "Hartree–Fock": 0.183, "MP2": 0.063, "CCSD(T)": 0.069, "ZBL": 0.256, "Kr–C": 0.275, "Molière": 0.319}, {"distance_Å": 3.0, "r²SCAN": 0.005, "LDA": -0.097, "PBE0": 0.012, "ωB97M-V": 0.01, "Hartree–Fock": 0.102, "MP2": 0.017, "CCSD(T)": 0.022, "ZBL": 0.172, "Kr–C": 0.17, "Molière": 0.191}], "closest_approach": {"about": "The turning point of a head-on collision with that energy in the centre-of-mass frame, by interpolating each method's energies.", "values": [{"energy_eV": 1, "distance_Å": {"r²SCAN": 1.92, "LDA": 1.775, "PBE0": 1.924, "ωB97M-V": 1.975, "Hartree–Fock": 2.16, "MP2": 2.002, "CCSD(T)": 2.008, "ZBL": 2.173, "Kr–C": 2.277, "Molière": 2.363}, "formulas'_errors_in_%_of_r²SCAN's_distance": {"ZBL": 13.2, "Kr–C": 18.6, "Molière": 23.1}, "of_the_methods_but_Hartree–Fock": {"spread_in_%_of_r²SCAN's_distance": 12.1, "against_ZBL": "all stop the atoms closer together"}}, {"energy_eV": 3, "distance_Å": {"r²SCAN": 1.56, "LDA": 1.495, "PBE0": 1.561, "ωB97M-V": 1.581, "Hartree–Fock": 1.681, "MP2": 1.588, "CCSD(T)": 1.595, "ZBL": 1.735, "Kr–C": 1.85, "Molière": 1.954}, "formulas'_errors_in_%_of_r²SCAN's_distance": {"ZBL": 11.3, "Kr–C": 18.6, "Molière": 25.3}, "of_the_methods_but_Hartree–Fock": {"spread_in_%_of_r²SCAN's_distance": 6.4, "against_ZBL": "all stop the atoms closer together"}}, {"energy_eV": 10, "distance_Å": {"r²SCAN": 1.238, "LDA": 1.213, "PBE0": 1.237, "ωB97M-V": 1.241, "Hartree–Fock": 1.272, "MP2": 1.243, "CCSD(T)": 1.247, "ZBL": 1.318, "Kr–C": 1.415, "Molière": 1.525}, "formulas'_errors_in_%_of_r²SCAN's_distance": {"ZBL": 6.5, "Kr–C": 14.3, "Molière": 23.2}, "of_the_methods_but_Hartree–Fock": {"spread_in_%_of_r²SCAN's_distance": 2.7, "against_ZBL": "all stop the atoms closer together"}}, {"energy_eV": 30, "distance_Å": {"r²SCAN": 0.992, "LDA": 0.981, "PBE0": 0.992, "ωB97M-V": 0.993, "Hartree–Fock": 1.006, "MP2": 0.994, "CCSD(T)": 0.996, "ZBL": 0.989, "Kr–C": 1.061, "Molière": 1.156}, "formulas'_errors_in_%_of_r²SCAN's_distance": {"ZBL": -0.3, "Kr–C": 6.9, "Molière": 16.5}, "of_the_methods_but_Hartree–Fock": {"spread_in_%_of_r²SCAN's_distance": 1.5, "against_ZBL": "they disagree on the sign"}}, {"energy_eV": 100, "distance_Å": {"r²SCAN": 0.731, "LDA": 0.726, "PBE0": 0.731, "ωB97M-V": 0.732, "Hartree–Fock": 0.736, "MP2": 0.732, "CCSD(T)": 0.733, "ZBL": 0.686, "Kr–C": 0.735, "Molière": 0.789}, "formulas'_errors_in_%_of_r²SCAN's_distance": {"ZBL": -6.1, "Kr–C": 0.5, "Molière": 8.0}, "of_the_methods_but_Hartree–Fock": {"spread_in_%_of_r²SCAN's_distance": 0.9, "against_ZBL": "all stop the atoms farther apart"}}, {"energy_eV": 300, "distance_Å": {"r²SCAN": 0.4824, "LDA": 0.48, "PBE0": 0.4824, "ωB97M-V": 0.4828, "Hartree–Fock": 0.4844, "MP2": 0.4828, "CCSD(T)": 0.4831, "ZBL": 0.4653, "Kr–C": 0.4954, "Molière": 0.511}, "formulas'_errors_in_%_of_r²SCAN's_distance": {"ZBL": -3.5, "Kr–C": 2.7, "Molière": 5.9}, "of_the_methods_but_Hartree–Fock": {"spread_in_%_of_r²SCAN's_distance": 0.6, "against_ZBL": "all stop the atoms farther apart"}}, {"energy_eV": 1000, "distance_Å": {"r²SCAN": 0.2952, "LDA": 0.2946, "PBE0": 0.2952, "ωB97M-V": 0.2954, "Hartree–Fock": 0.2959, "MP2": 0.2954, "CCSD(T)": 0.2955, "ZBL": 0.2813, "Kr–C": 0.2943, "Molière": 0.2909}, "formulas'_errors_in_%_of_r²SCAN's_distance": {"ZBL": -4.7, "Kr–C": -0.3, "Molière": -1.5}, "of_the_methods_but_Hartree–Fock": {"spread_in_%_of_r²SCAN's_distance": 0.3, "against_ZBL": "all stop the atoms farther apart"}}, {"energy_eV": 3000, "distance_Å": {"r²SCAN": 0.167, "LDA": 0.1668, "PBE0": 0.167, "ωB97M-V": 0.167, "Hartree–Fock": 0.1672, "MP2": 0.1671, "CCSD(T)": 0.1671, "ZBL": 0.1608, "Kr–C": 0.1658, "Molière": 0.1618}, "formulas'_errors_in_%_of_r²SCAN's_distance": {"ZBL": -3.7, "Kr–C": -0.7, "Molière": -3.1}, "of_the_methods_but_Hartree–Fock": {"spread_in_%_of_r²SCAN's_distance": 0.2, "against_ZBL": "all stop the atoms farther apart"}}]}, "momentum_transfer_cross_section": {"about": "The classical scattering integral of 1 − cos θ over the impact area, at that energy in the centre-of-mass frame, by our own quadrature. A calculated curve counts only where it's positive, so the pair's attraction is left out. The nuclear stopping is the energy that the moving atom loses to one at rest, integrated over the impact area, and so is that area times half its loss in a head-on collision. It's for the elements' mean masses, and leaves out electronic stopping.", "values": [{"energy_eV": 100, "area_Å²": {"r²SCAN": 2.07, "LDA": 2.04, "PBE0": 2.07, "ωB97M-V": 2.07, "Hartree–Fock": 2.1, "MP2": 2.07, "CCSD(T)": 2.07, "ZBL": 1.89, "Kr–C": 2.17, "Molière": 2.56}, "formulas'_errors_in_%_of_r²SCAN's_area": {"ZBL": -8.7, "Kr–C": 5.0, "Molière": 23.6}, "nuclear_stopping": {"B on Ar": {"energy_in_the_laboratory_eV": 127, "eV_Å²": {"r²SCAN": 88.1, "ZBL": 80.5}}, "Ar on B": {"energy_in_the_laboratory_eV": 470, "eV_Å²": {"r²SCAN": 326.0, "ZBL": 297.0}}}}, {"energy_eV": 300, "area_Å²": {"r²SCAN": 1.02, "LDA": 1.01, "PBE0": 1.02, "ωB97M-V": 1.02, "Hartree–Fock": 1.03, "MP2": 1.02, "CCSD(T)": 1.02, "ZBL": 0.913, "Kr–C": 1.04, "Molière": 1.16}, "formulas'_errors_in_%_of_r²SCAN's_area": {"ZBL": -10.2, "Kr–C": 2.6, "Molière": 14.1}, "nuclear_stopping": {"B on Ar": {"energy_in_the_laboratory_eV": 381, "eV_Å²": {"r²SCAN": 130.0, "ZBL": 117.0}}, "Ar on B": {"energy_in_the_laboratory_eV": 1409, "eV_Å²": {"r²SCAN": 480.0, "ZBL": 431.0}}}}, {"energy_eV": 1000, "area_Å²": {"r²SCAN": 0.393, "LDA": 0.391, "PBE0": 0.393, "ωB97M-V": 0.394, "Hartree–Fock": 0.395, "MP2": 0.393, "CCSD(T)": 0.394, "ZBL": 0.361, "Kr–C": 0.402, "Molière": 0.409}, "formulas'_errors_in_%_of_r²SCAN's_area": {"ZBL": -8.2, "Kr–C": 2.3, "Molière": 3.9}, "nuclear_stopping": {"B on Ar": {"energy_in_the_laboratory_eV": 1271, "eV_Å²": {"r²SCAN": 167.0, "ZBL": 154.0}}, "Ar on B": {"energy_in_the_laboratory_eV": 4695, "eV_Å²": {"r²SCAN": 619.0, "ZBL": 568.0}}}}, {"energy_eV": 3000, "area_Å²": {"r²SCAN": 0.144, "LDA": 0.144, "PBE0": 0.144, "ωB97M-V": 0.144, "Hartree–Fock": 0.145, "MP2": 0.144, "CCSD(T)": 0.145, "ZBL": 0.131, "Kr–C": 0.142, "Molière": 0.138}, "formulas'_errors_in_%_of_r²SCAN's_area": {"ZBL": -8.9, "Kr–C": -1.6, "Molière": -4.7}, "nuclear_stopping": {"B on Ar": {"energy_in_the_laboratory_eV": 3812, "eV_Å²": {"r²SCAN": 184.0, "ZBL": 168.0}}, "Ar on B": {"energy_in_the_laboratory_eV": 14086, "eV_Å²": {"r²SCAN": 682.0, "ZBL": 621.0}}}}]}, "electronic_states": {"about": "In r²SCAN. The screening is the energy as a share of the bare nuclei's repulsion. The spin is the excess of electrons with one spin over those with the other, or 2S. Where S² is well over S(S + 1), the determinant mixes several spin states, and its spin needn't be the true ground state's. Other methods' spins are given where their lowest configuration's differs. A dipole is positive if the second atom's end is. The next configuration's energy is over the lowest's, and is given only where one that was run lies within 1 eV. It has to differ in its numbers of σ, π, δ or φ electrons, or of doubly filled orbitals.", "values": [{"distance_Å": 0.07, "screening": 0.625, "electrons": "12 σ, 10 π, 1 δ", "spin": 5, "S²": 8.75, "highest_filled_level_eV": -3.37, "dipole_D": 2.77, "starts_tried": 15}, {"distance_Å": 0.1, "screening": 0.53, "electrons": "13 σ, 10 π", "spin": 3, "S²": 3.76, "highest_filled_level_eV": -3.15, "dipole_D": 2.78, "starts_tried": 19}, {"distance_Å": 0.125, "screening": 0.467, "electrons": "13 σ, 10 π", "spin": 3, "S²": 3.75, "highest_filled_level_eV": -3.1, "dipole_D": 2.76, "starts_tried": 16}, {"distance_Å": 0.15, "screening": 0.416, "electrons": "13 σ, 10 π", "spin": 3, "S²": 3.75, "highest_filled_level_eV": -3.1, "dipole_D": 2.69, "starts_tried": 15}, {"distance_Å": 0.2, "screening": 0.338, "electrons": "13 σ, 10 π", "spin": 3, "S²": 3.75, "highest_filled_level_eV": -3.08, "dipole_D": 2.55, "starts_tried": 13}, {"distance_Å": 0.25, "screening": 0.275, "electrons": "13 σ, 10 π", "spin": 3, "S²": 3.75, "highest_filled_level_eV": -3.02, "dipole_D": 2.4, "spin_in_other_methods": {"LDA": 1}, "next_configuration_eV": 0.29, "starts_tried": 13}, {"distance_Å": 0.3, "screening": 0.223, "electrons": "12 σ, 11 π", "spin": 1, "S²": 0.76, "highest_filled_level_eV": -1.92, "dipole_D": -4.3, "spin_in_other_methods": {"Hartree–Fock": 3}, "next_configuration_eV": 0.36, "starts_tried": 13}, {"distance_Å": 0.35, "screening": 0.181, "electrons": "12 σ, 11 π", "spin": 1, "S²": 0.76, "highest_filled_level_eV": -2.17, "dipole_D": -4.11, "spin_in_other_methods": {"Hartree–Fock": 3}, "next_configuration_eV": 0.67, "starts_tried": 11}, {"distance_Å": 0.4, "screening": 0.149, "electrons": "12 σ, 11 π", "spin": 1, "S²": 0.76, "highest_filled_level_eV": -2.28, "dipole_D": -3.93, "spin_in_other_methods": {"Hartree–Fock": 3}, "next_configuration_eV": 0.73, "starts_tried": 11}, {"distance_Å": 0.45, "screening": 0.124, "electrons": "12 σ, 11 π", "spin": 1, "S²": 0.76, "highest_filled_level_eV": -2.32, "dipole_D": -3.78, "spin_in_other_methods": {"Hartree–Fock": 3}, "next_configuration_eV": 0.58, "starts_tried": 11}, {"distance_Å": 0.5, "screening": 0.106, "electrons": "12 σ, 11 π", "spin": 1, "S²": 0.76, "highest_filled_level_eV": -2.3, "dipole_D": -3.64, "spin_in_other_methods": {"Hartree–Fock": 3}, "next_configuration_eV": 0.17, "starts_tried": 14}, {"distance_Å": 0.6, "screening": 0.08, "electrons": "13 σ, 10 π", "spin": 3, "S²": 3.75, "highest_filled_level_eV": -3.85, "dipole_D": -0.03, "starts_tried": 11}, {"distance_Å": 0.7, "screening": 0.0617, "electrons": "13 σ, 10 π", "spin": 3, "S²": 3.76, "highest_filled_level_eV": -3.43, "dipole_D": -0.85, "spin_in_other_methods": {"LDA": 1, "ωB97M-V": 1, "MP2": 1, "CCSD(T)": 1}, "next_configuration_eV": 0.48, "starts_tried": 13}, {"distance_Å": 0.8, "screening": 0.0454, "electrons": "14 σ, 9 π", "spin": 1, "S²": 0.75, "highest_filled_level_eV": -3.98, "dipole_D": 3.75, "next_configuration_eV": 0.87, "starts_tried": 10}, {"distance_Å": 0.9, "screening": 0.0321, "electrons": "14 σ, 9 π", "spin": 1, "S²": 0.76, "highest_filled_level_eV": -3.59, "dipole_D": 4.08, "starts_tried": 10}, {"distance_Å": 1.0, "screening": 0.0223, "electrons": "14 σ, 9 π", "spin": 1, "S²": 0.76, "highest_filled_level_eV": -3.49, "dipole_D": 4.49, "next_configuration_eV": 0.98, "starts_tried": 10}, {"distance_Å": 1.1, "screening": 0.0155, "electrons": "14 σ, 9 π", "spin": 1, "S²": 0.76, "highest_filled_level_eV": -3.5, "dipole_D": 4.88, "next_configuration_eV": 0.75, "starts_tried": 10}, {"distance_Å": 1.2, "screening": 0.0109, "electrons": "14 σ, 9 π", "spin": 1, "S²": 0.76, "highest_filled_level_eV": -3.53, "dipole_D": 5.17, "next_configuration_eV": 0.57, "starts_tried": 10}, {"distance_Å": 1.3, "screening": 0.00777, "electrons": "14 σ, 9 π", "spin": 1, "S²": 0.76, "highest_filled_level_eV": -3.56, "dipole_D": 5.31, "next_configuration_eV": 0.48, "starts_tried": 10}, {"distance_Å": 1.4, "screening": 0.00567, "electrons": "14 σ, 9 π", "spin": 1, "S²": 0.76, "highest_filled_level_eV": -3.57, "dipole_D": 5.26, "spin_in_other_methods": {"Hartree–Fock": 3}, "next_configuration_eV": 0.5, "starts_tried": 10}, {"distance_Å": 1.5, "screening": 0.00424, "electrons": "14 σ, 9 π", "spin": 1, "S²": 0.76, "highest_filled_level_eV": -3.59, "dipole_D": 5.05, "next_configuration_eV": 0.6, "starts_tried": 9}, {"distance_Å": 1.6, "screening": 0.00325, "electrons": "14 σ, 9 π", "spin": 1, "S²": 0.76, "highest_filled_level_eV": -3.62, "dipole_D": 4.71, "next_configuration_eV": 0.78, "starts_tried": 9}, {"distance_Å": 1.8, "screening": 0.00198, "electrons": "14 σ, 9 π", "spin": 1, "S²": 0.76, "highest_filled_level_eV": -3.72, "dipole_D": 3.81, "starts_tried": 8}, {"distance_Å": 2.0, "screening": 0.00121, "electrons": "14 σ, 9 π", "spin": 1, "S²": 0.76, "highest_filled_level_eV": -3.87, "dipole_D": 2.88, "starts_tried": 7}, {"distance_Å": 2.2, "screening": 0.000713, "electrons": "14 σ, 9 π", "spin": 1, "S²": 0.76, "highest_filled_level_eV": -4.04, "dipole_D": 2.07, "starts_tried": 7}, {"distance_Å": 2.4, "screening": 0.000391, "electrons": "14 σ, 9 π", "spin": 1, "S²": 0.76, "highest_filled_level_eV": -4.19, "dipole_D": 1.43, "next_configuration_eV": 0.9, "starts_tried": 7}, {"distance_Å": 2.6, "screening": 0.00019, "electrons": "14 σ, 9 π", "spin": 1, "S²": 0.76, "highest_filled_level_eV": -4.32, "dipole_D": 0.95, "next_configuration_eV": 0.56, "starts_tried": 7}, {"distance_Å": 2.8, "screening": 7.33e-05, "electrons": "14 σ, 9 π", "spin": 1, "S²": 0.76, "highest_filled_level_eV": -4.41, "dipole_D": 0.62, "next_configuration_eV": 0.34, "starts_tried": 7}, {"distance_Å": 3.0, "screening": 1.13e-05, "electrons": "14 σ, 9 π", "spin": 1, "S²": 0.76, "highest_filled_level_eV": -4.48, "dipole_D": 0.4, "next_configuration_eV": 0.2, "starts_tried": 7}]}, "convergence_with_the_basis": [{"distance_Å": 0.15, "r²SCAN_eV": {"double_zeta": 3601.4, "triple_zeta": 3593.2, "quadruple_zeta": 3592.4}, "triple_over_quadruple_in_%": 0.0}, {"distance_Å": 0.5, "r²SCAN_eV": {"double_zeta": 276.6, "triple_zeta": 273.9, "quadruple_zeta": 273.8}, "triple_over_quadruple_in_%": 0.0}, {"distance_Å": 1.0, "r²SCAN_eV": {"double_zeta": 29.74, "triple_zeta": 28.95, "quadruple_zeta": 28.91}, "triple_over_quadruple_in_%": 0.2}, {"distance_Å": 1.6, "r²SCAN_eV": {"double_zeta": 2.781, "triple_zeta": 2.631, "quadruple_zeta": 2.616}, "triple_over_quadruple_in_%": 0.6}], "against_VASP": {"about": "How close VASP's PAW files can come. These are other runs than those above: r²SCAN without spin and with Fermi smearing of 0.3 eV, for the pair and its atoms, so that both codes treat spin and occupations alike. The values are free energies. VASP had its PBE-made files, a cubic box of 11 Å and the stated cutoff. Its error is against PySCF with all electrons, and includes those of its frozen cores, its overlapping spheres, its cutoff and its box, and that of PySCF's basis. The box's reached 3.5% in tests with Cs, at 3 eV. VASP's error is given as a percentage only where the all-electron repulsion is over 3 eV. A null is a run that didn't converge or finish, as VASP's may not where its spheres overlap far.", "values": [{"distance_Å": 0.5, "all_electrons_eV": 273.9, "VASP_eV": {"B and Ar at 400 eV": 253.9, "B_h_GW and Ar_GW at 900 eV": 239.9}, "error_in_%": {"B and Ar at 400 eV": -7.3, "B_h_GW and Ar_GW at 900 eV": -12.4}}, {"distance_Å": 0.6, "all_electrons_eV": 173.9, "VASP_eV": {"B and Ar at 400 eV": 172.9, "B_h_GW and Ar_GW at 900 eV": 164.1}, "error_in_%": {"B and Ar at 400 eV": -0.6, "B_h_GW and Ar_GW at 900 eV": -5.7}}, {"distance_Å": 0.7, "all_electrons_eV": 114.6, "VASP_eV": {"B and Ar at 400 eV": 115.8, "B_h_GW and Ar_GW at 900 eV": 113.6}, "error_in_%": {"B and Ar at 400 eV": 1.1, "B_h_GW and Ar_GW at 900 eV": -0.8}}, {"distance_Å": 0.8, "all_electrons_eV": 73.47, "VASP_eV": {"B and Ar at 400 eV": 75.24, "B_h_GW and Ar_GW at 900 eV": 74.35}, "error_in_%": {"B and Ar at 400 eV": 2.4, "B_h_GW and Ar_GW at 900 eV": 1.2}}, {"distance_Å": 0.9, "all_electrons_eV": 46.12, "VASP_eV": {"B and Ar at 400 eV": 47.55, "B_h_GW and Ar_GW at 900 eV": 46.63}, "error_in_%": {"B and Ar at 400 eV": 3.1, "B_h_GW and Ar_GW at 900 eV": 1.1}}, {"distance_Å": 1.0, "all_electrons_eV": 28.83, "VASP_eV": {"B and Ar at 400 eV": 29.56, "B_h_GW and Ar_GW at 900 eV": 28.95}, "error_in_%": {"B and Ar at 400 eV": 2.5, "B_h_GW and Ar_GW at 900 eV": 0.4}}, {"distance_Å": 1.1, "all_electrons_eV": 18.16, "VASP_eV": {"B and Ar at 400 eV": 18.42, "B_h_GW and Ar_GW at 900 eV": 18.15}, "error_in_%": {"B and Ar at 400 eV": 1.4, "B_h_GW and Ar_GW at 900 eV": -0.1}}, {"distance_Å": 1.2, "all_electrons_eV": 11.64, "VASP_eV": {"B and Ar at 400 eV": 11.71, "B_h_GW and Ar_GW at 900 eV": 11.61}, "error_in_%": {"B and Ar at 400 eV": 0.6, "B_h_GW and Ar_GW at 900 eV": -0.3}}, {"distance_Å": 1.3, "all_electrons_eV": 7.649, "VASP_eV": {"B and Ar at 400 eV": 7.679, "B_h_GW and Ar_GW at 900 eV": 7.617}, "error_in_%": {"B and Ar at 400 eV": 0.4, "B_h_GW and Ar_GW at 900 eV": -0.4}}, {"distance_Å": 1.4, "all_electrons_eV": 5.18, "VASP_eV": {"B and Ar at 400 eV": 5.208, "B_h_GW and Ar_GW at 900 eV": 5.151}, "error_in_%": {"B and Ar at 400 eV": 0.5, "B_h_GW and Ar_GW at 900 eV": -0.6}}, {"distance_Å": 1.5, "all_electrons_eV": 3.62, "VASP_eV": {"B and Ar at 400 eV": 3.643, "B_h_GW and Ar_GW at 900 eV": 3.596}, "error_in_%": {"B and Ar at 400 eV": 0.6, "B_h_GW and Ar_GW at 900 eV": -0.7}}, {"distance_Å": 1.6, "all_electrons_eV": 2.602, "VASP_eV": {"B and Ar at 400 eV": 2.616, "B_h_GW and Ar_GW at 900 eV": 2.584}}, {"distance_Å": 1.8, "all_electrons_eV": 1.423, "VASP_eV": {"B and Ar at 400 eV": 1.427, "B_h_GW and Ar_GW at 900 eV": 1.415}}]}, "run_times": ["a free atom's levels in PySCF, in r²SCAN and then Hartree–Fock, to choose its frozen core, 2 runs (1 atoms): 2 to 3 s each on 16 vCPUs (AMD EPYC).", "all-electron runs of a free atom in PySCF: a search of its configurations in r²SCAN, and then LDA, PBE0, ωB97M-V, Hartree–Fock, MP2 and CCSD(T), 2 runs (1 atoms): 6 to 14 s each on 16 vCPUs (AMD EPYC).", "all-electron runs of the pair at each distance in PySCF: a search of its configurations in r²SCAN, and then LDA, PBE0, ωB97M-V, Hartree–Fock, MP2 and CCSD(T) (2 atoms): 622 s on 16 vCPUs (AMD EPYC).", "a search of the pair's configurations, in all-electron Hartree–Fock in PySCF (2 atoms): 41 s on 16 vCPUs (AMD EPYC).", "a wider search of the pair's configurations, in all-electron r²SCAN in PySCF (2 atoms): 155 s on 16 vCPUs (AMD EPYC).", "all-electron r²SCAN single points without spin in PySCF, of the pair and its atoms (2 atoms): 35 s on 16 vCPUs (AMD EPYC)."]}